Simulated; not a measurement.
{"formula": "Hf2AuZn", "space_group": "P4/mmm", "property": "optical response and colour of a metal", "method": {"name": "r²SCAN", "program": "dft", "known_error": "In our tests on 21 metals, its reflectance near 633 nm missed the measured one by 4 percentage points in the median, but by 19 to 28 in copper, TiN and AuAl₂, and in an earlier test by 38 in VN."}, "notes": ["The spectrum is that of independent particles, without local fields or spin–orbit coupling. The free electrons' damping isn't calculated, but taken as 0.1 eV. The transitions between bands are smeared by 0.1 eV, and their lifetimes, which would smooth peaks and dips, are left out.", "A reflectance is a flat surface's at normal incidence, and the colour is that of its mirror reflection in daylight. They and ε are means over polarisations. The film is free-standing and has that mean ε, and the sunlight is AM1.5G. The sphere is far smaller than the wavelength, and a value for a range is a mean over photon energy.", "r²SCAN puts the filled d bands of Au too high, so any transitions from them begin too low, in a true metal by some tenths of an eV. These are the figures of the magnetic order that is given, and can change much with that order. The plasma energy and colour can be far off if the moments are false.", "The lowest plasmon is taken as the first energy at which ε₁ rises through zero with an ε₂ under 2, or under 5 if that zero is sharp. The strongest peak of energy loss can lie far higher. Over 8 eV ε₁ often grazes zero, so the plasmon can be many eV wide, and another zero could have counted. Its energy hasn't been tested against measurement."], "caution": "The crystal's structure or ground state is in some doubt; see the notes after the results.", "structure": {"cell": {"a": 4.329, "c": 3.962}, "sites": [["Hf", "2e", 0, 0.5, 0.5], ["Au", "1a", 0, 0, 0], ["Zn", "1c", 0.5, 0.5, 0]], "relaxed_in": "r²SCAN", "starting_structure": "a calculated one from the Alexandria database"}, "values": {"unscreened_plasma_energy_of_free_electrons_eV": 5.48, "least_unscreened_plasma_energy_over_polarisations_eV": 5.03, "polarisation_of_plasmon_and_onset": "across c", "lowest_plasmon_eV": 13.93, "interband_onset_eV": null, "reflectance_percent": {"450 nm": 41, "550 nm": 45, "633 nm": 51, "650 nm": 52}, "permittivity_at_633_nm": {"ε1": -3.0, "ε2": 12}, "interband_ε2": {"0.5 eV": 56, "0.75 eV": 43, "1 eV": 28, "1.25 eV": 19, "1.5 eV": 14, "2 eV": 11, "3 eV": 10, "5 eV": 8.8}, "plasmonic_quality_−ε1/ε2_at_633_nm": 0.25, "colour_CIELAB": {"L*": 74, "a*": 2, "b*": 6, "C*": 6}, "sunlight_absorbed_by_an_opaque_piece_percent": 40, "daylight_through_a_10_nm_film_percent": 37, "width_of_hyperbolic_range_eV": 0.0, "absorption_of_a_small_sphere_in_water_um2_per_um3": {"400 to 700 nm": 22, "700 to 1350 nm": 6.6}, "mean_interband_ε2_from_800_to_2500_nm": 30}, "ground_state": {"method": "r²SCAN", "program": "dft", "energy_above_hull_meV_per_atom": 103, "magnetic_order": "ferromagnetic", "kind_of_order_is_decided_in_this_method": false}, "notes_on_the_results": {"notes": ["The free electrons' plasma energy is 5.48 eV (5.7 across c and 5.0 along c). The plasmon is given for light polarised across c, where the crystal conducts best. That polarisation's ε₁ first rises through zero at 2.28 eV, but with an ε₂ of 11 that is too damped to count as a plasmon. The lowest zero that is sharp, or has little loss, is the plasmon at 13.93 eV.", "For light polarised across c, the ε₂ of the transitions between bands is already over 1 at 0.3 eV, the lowest energy that is looked at, so no onset is given. A clear window, in which it stays under 1 just above the plasmon, is looked for only where the plasmon lies under 5 eV.", "The absorption of a small sphere of it in water has no strong, clear peak between 0.5 and 5 eV, but rises to 46 μm² per μm³ by 5 eV. The sphere's plasmon needs ε₁ near −3.5 and a small ε₂.", "From 5.37 eV to 7.74 eV, ε₁ is negative for one polarisation and positive for another, and that is the widest of several such stretches. But to count as hyperbolic it has to be larger in size than ε₂ in both, and no such range is 0.05 eV wide. Within that stretch it comes nearest at 7.48 eV, where ε is −1.4 + 5.8i across c and 2.6 + 9.9i along c.", "The remaining notes are on the crystal's structure and ground state.", "The magnetic order is undecided, since the lowest states are too close to rank with confidence. DFT often gives a metal weak moments that the real one lacks, so this one's may not be real."]}, "run_times": {"this_property": ["r²SCAN single point with independent-particle optics (4 atoms, 2,880 k-points, 1,440-point k-mesh for the optics, 77 bands, k·p interpolation between the k-points, spin-polarised): 3.4 min on 4 vCPUs (Intel Xeon)."]}}